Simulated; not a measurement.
{"step": "cyclo[CH(O)CHCHCHCHCH]* + O* → cyclo[CCH(O)CHCHCHCH]* + OH*", "face": "Ru(10-11)", "about": "Part of a network of reactions for the thermal atomic layer deposition of Ru on itself. The slab was cut from the crystal at rev-vdW-DF2's lattice (a = 2.711, c = 4.276 Å), and is 6.5 Å thick, with its lowest 50% of atoms held. In rev-vdW-DF2 its surface energy is 10% above that of the lowest face that was tried, (0001). In rev-vdW-DF2's tests of this slab with Cl, CO and an adatom, a finer k-mesh than the energies' moved an energy of adsorption by up to 0.02 eV (1.0%), a wider cell (where the site was the same) by 0.008 eV (0.4%), and more held layers by 0.09 eV (4.8%), where the percentages are of those energies' mean size.", "method": "Plane-wave PAW DFT in our DFT code. rev-vdW-DF2 made the structures and vibrations, from starts that learned potentials proposed, and r²SCAN+rVV10, optB88-vdW and RPBE are single points on those structures. optB88-vdW is close kin to rev-vdW-DF2, so their agreement shows little, and RPBE has no dispersion, so it binds large fragments too weakly. A star marks what is adsorbed. Each fragment is alone in its cell on a clean face, where a film that grows is crowded and rough. Energies are electronic, with no zero-point energy unless they say so. The slab is Ru56, with its lowest 28 atoms held, in a cell of 0.93 nm² by 22.5 Å, with a dipole correction. Its k-mesh is 2×2 shifted for structures and 3×3 for energies, which are extrapolated from a Gaussian smearing of 0.2 eV. Each energy had a search for lower electronic states. rev-vdW-DF2's also tested for a magnet, and the other methods have spin only where it found one. Wavenumbers are with the slab held still, so by the reduced mass the stretch of a bond to one of its atoms is too low, by up to about half where that atom is much the lighter. Reactants and products are each at their lowest found, and apart, from runs that aren't among those timed here. Atoms count as bonded within 1.22 times the sum of their covalent radii plus 0.1 Å, and hollows of different stacking aren't told apart.", "search": "The learned potential PET-MAD began 18 scans and 40 guesses with the bonds half made, and refined the lowest, which it also tried at 24 other places. Another learned potential climbed from 32 copies of the lowest tops. DFT tried 3 of the lowest paths, and a lower one may exist. Moves between sites and conformers are taken to be faster than the step. One calculator jumped between all these structures, which is the likely cause of any warning on its trajectory's energy.", "known_errors": ["Against 15 barriers of small molecules on Ru, Rh, Ir and NiAl, derived from measurements (three are those of functionals that match molecular beams, one of them RPBE), the mean absolute error was 0.41 eV (46% of the mean size) in rev-vdW-DF2, 0.50 (55%) in r²SCAN+rVV10, 0.35 (39%) in optB88-vdW and 0.16 (18%) in RPBE. On average rev-vdW-DF2 put the 7 from the gas 0.56 eV (77%) too low, the 5 splittings on the surface 0.29 eV (31%) too low and the 3 recombinations 0.28 eV (22%) too high. In rev-vdW-DF2, 29 differences between them of over 0.2 eV (0.87 on average) were 58% off, and 86% had the right sign. So rev-vdW-DF2 missed our pass mark (0.2 eV and 25%, with differences under 50% off and 85% right in sign). RPBE met it. Trends between faces are barely tested. No measured case had a halogen, a precursor or a large ligand, or was on Mo or a silicide.", "A random 162 steps were searched again on PET-MAD alone, about three times as hard and from another seed. In rev-vdW-DF2 its top was over 0.1 eV lower (about 14% of a typical barrier) in 24, and that much higher in 11. Only 10 of the lower ones were converged saddles that lead to the products, and those were at most 0.5 eV lower.", "As a test of the program alone, VASP made r²SCAN+rVV10 single points on the same structures for 1099 steps of smaller fragments without spin. Its barriers differed from our DFT code's by a mean 0.004 eV (0.6% of their mean size), and by at most 0.03."], "outcome": "The top is a saddle that was converged on DFT's forces, with a negative curvature along its mode. DFT relaxations from its two sides gave the structures before and after it. Those could stop at 0.05 eV/Å, so either may be a shelf and no true minimum.", "top_above_the_reactants_eV": {"rev-vdW-DF2": 1.62, "r²SCAN+rVV10": 1.71, "optB88-vdW": 1.64, "RPBE": 1.68, "range": "0.09 eV, 5% of their mean size (0.09 eV without RPBE)"}, "reaction_energy_eV": {"rev-vdW-DF2": 0.66, "r²SCAN+rVV10": 0.65, "optB88-vdW": 0.68, "RPBE": 0.69, "range": "0.04 eV, 6% of their mean size (0.03 eV without RPBE)", "signs": "agree"}, "rates": {"about": "By transition-state theory, at kT/h over the highest in free energy of the top and the two sides, with no tunnelling, diffusion or count of equivalent paths. Where two fragments meet, a constant is per site, and is to be multiplied by both coverages. The adsorbate's atoms vibrate harmonically on a rigid slab, with imaginary modes and those under 50 cm⁻¹ raised to that, which understates the entropy of what is loosely bound.", "°C": [200, 300, 400], "forward": {"rev-vdW-DF2_zero_point_change_to_the_top_eV": -0.17, "rev-vdW-DF2_prefactor_over_the_top_at_300_°C_per_s": "5.7e+12", "log10_rate_constant_per_s": {"rev-vdW-DF2": [-2.7, 0.0, 2.0], "r²SCAN+rVV10": [-3.7, -0.8, 1.3], "optB88-vdW": [-2.9, -0.1, 1.8], "RPBE": [-3.4, -0.5, 1.5], "range": [1.0, 0.8, 0.7], "range_without_RPBE": [1.0, 0.8, 0.7]}}, "backward": {"rev-vdW-DF2_zero_point_change_to_the_top_eV": -0.12, "rev-vdW-DF2_prefactor_over_the_top_at_300_°C_per_s": "7.1e+12", "log10_rate_constant_per_s": {"rev-vdW-DF2": [3.9, 5.4, 6.6], "r²SCAN+rVV10": [2.8, 4.6, 5.8], "optB88-vdW": [3.9, 5.5, 6.6], "RPBE": [3.6, 5.2, 6.4], "range": [1.1, 0.9, 0.8], "range_without_RPBE": [1.1, 0.9, 0.8]}}}, "in_rev-vdW-DF2": {"apart": {"cyclo[CH(O)CHCHCHCHCH]*": "O to 2 Ru; C to 1 Ru (×5)", "O*": "O to 3 Ru", "OH*": "O to 3 Ru", "cyclo[CCH(O)CHCHCHCH]*": "O to 2 Ru; C to 2 Ru (×2); C to 1 Ru (×3)"}, "along_the_path": {"before": {"eV_against_the_top_on_the_structures_mesh": -1.08, "parting_C4–H5_Å": 1.1, "forming_H5–O14_Å": 2.28, "bonded": "O to 2 Ru (×2); C to 1 Ru (×5)"}, "top": {"eV_against_the_top_on_the_structures_mesh": 0.0, "parting_C4–H5_Å": 1.54, "forming_H5–O14_Å": 1.14, "bonded": "O to 2 Ru (×2); C to 1 Ru (×5)"}, "after": {"eV_against_the_top_on_the_structures_mesh": -0.28, "parting_C4–H5_Å": 2.97, "forming_H5–O14_Å": 0.98, "bonded": "O to 2 Ru (×2); C to 1 Ru (×5)"}}, "at_the_top": {"bonds_to_the_slab_Å": {"O1–Ru(s)": [2.08, 2.09], "C4–Ru(s)": [2.04], "C6–Ru(s)": [2.45], "C8–Ru(s)": [2.15], "C10–Ru(s)": [2.47], "C12–Ru(s)": [2.15], "O14–Ru(s)": [2.03, 2.04]}, "own_bonds_Å": {"O1–C2": 1.46, "C2–C4": 1.51, "C4–C6": 1.43, "C6–C8": 1.45, "C8–C10": 1.43, "C2–C12": 1.53, "C10–C12": 1.45}, "bader_charge_e": -1.6, "bader_charges_e": {"O1": -0.95, "C2": 0.46, "C4": -0.31, "C6": -0.14, "C8": -0.12, "C10": -0.12, "C12": -0.13, "O14": -0.95}, "work_function_eV": {"clean": 5.2, "with_it": 4.53}, "d_band_centre_of_the_bonded_atoms_when_clean_eV": -1.38, "largest_move_of_a_slab_atom_Å": 0.12, "wavenumbers_cm-1": "991i 97 109 196 274 299 304 341 358 424 458 484 498 542 551 571 696 741 758 816 852 882 892 928 945 961 1036 1099 1129 1152 1203 1226 1252 1288 1320 1346 1377 2724 2835 2976 3002 3077", "structure_Å": "O1 0.00 0.00 1.59; C2 1.31 0.11 2.21; H3 1.10 0.16 3.30; C4 2.00 1.36 1.74; H5 1.39 2.78 1.73; C6 3.43 1.43 1.87; H7 3.91 2.42 2.07; C8 4.23 0.25 2.16; H9 5.19 0.34 2.66; C10 3.58 -1.03 2.04; H11 4.13 -1.92 2.38; C12 2.14 -1.13 1.89; H13 1.71 -2.06 2.30; O14 1.18 3.86 1.44; Ru(s) -0.39 1.36 0.07; Ru(s) -0.36 -1.38 0.07; Ru(s) 2.28 1.39 -0.28; Ru(s) 4.60 0.01 0.05; Ru(s) 2.28 -1.36 -0.24; Ru(s) 2.29 4.13 -0.23; Ru(s) -0.35 4.09 0.12"}}, "run_times": ["a search for a fragment's poses with the learned potential PET-MAD (69 atoms): 416 s on 16 vCPUs (AMD EPYC).", "a search for a step's saddles with the learned potential PET-MAD (70 atoms): 1,001 s on 16 vCPUs (Intel Xeon).", "rev-vdW-DF2 search for a saddle and its ends in our DFT code, with the learned potential PET-MAD choosing the steps (70 atoms): 1,727 s on 16 vCPUs (Intel Xeon).", "rev-vdW-DF2 relaxation of a slab in our DFT code (56 atoms): 27 s on 16 vCPUs (AMD EPYC).", "rev-vdW-DF2 single point on a slab in our DFT code, with a search for lower electronic states, 3 runs (56 to 70 atoms): 19 to 261 s each on 16 vCPUs (AMD EPYC).", "r²SCAN+rVV10 single point on a slab in our DFT code, with a search for lower electronic states, 2 runs (56 to 70 atoms): 134 to 142 s each on 16 vCPUs (AMD EPYC).", "optB88-vdW single point on a slab in our DFT code, with a search for lower electronic states, 2 runs (56 to 70 atoms): 45 to 55 s each on 16 vCPUs (AMD EPYC).", "RPBE single point on a slab in our DFT code, with a search for lower electronic states, 2 runs (56 to 70 atoms): 65 to 91 s each on 16 vCPUs (Intel Xeon).", "searches for saddles and their ends with a learned potential, and not DFT (70 atoms): 14 s on one shared H100.", "rev-vdW-DF2 force constants of an adsorbate by finite differences in our DFT code, 3 runs (70 atoms): 266 to 1,015 s each on 16 vCPUs (AMD EPYC, Intel Xeon)."]}